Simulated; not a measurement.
{"material": "amorphous SiO₂/largely crystalline HfO₂ with an oxide layer of 50% Mg and 50% Rb", "family": "dipole layers between amorphous silica and largely crystalline hafnia", "design": {"dopant": "Rb", "codopant": "Mg", "share": 50}, "added_cations_1e14_per_cm2": {"Mg": 3.63, "Rb": 3.63}, "method": "Learned potentials made this structure. NEP89 quenched the two films, and PET-MAD relaxed them, and then, with every mass set to 25 u, melted the middle of the stack at 5000 K, held it at 3200 K for 4.5 ps, cooled it to 1400 K in 9 ps and then to 100 K, and relaxed it. r²SCAN at 500 eV (PAW, Γ point, dipole correction) then relaxed it for up to 12 steps, towards 0.12 eV/Å. Atoms tagged 0 stayed where the potentials put them, and those tagged 2 moved as one body. The undoped stacks' and crystalline oxides' values were calculated beforehand in the DFT code, with the same PAW files. A threshold shift is the vacuum step of a blank, which is the same stack with a layer of HfO₂, less this stack's.", "check_against_measurements": "This method missed its check: for six elements, differences between mean shifts were 0.32 V off, where 0.25 was allowed and predicting no change gives 0.44. That supports a large change's direction, and not its size. The other quantities are unchecked. No measured shift was compared for Rb.", "limits": "There is no silicon channel, gate metal or fixed charge, and the layer was put at the interface by hand. The potentials have no explicit long-range electrostatics. PET-MAD's energies favour large dipoles more than r²SCAN's do, so it probably exaggerates differences between layers. The slab's free faces can set its gap. The melt's height is fixed by an assumed volume for each oxide, which the added thickness mostly repeats.", "note": "This is one small glass. Its step scatters from glass to glass by 0.6 to 1.2 V, depending on the layer, so only the mean of many is a prediction. A state's shares are as the DFT code divides it among the atoms, and another division would give other shares.", "zero_of_the_shifts": "The blank only adds HfO₂ to HfO₂, which should shift nothing, yet its vacuum step lies 0.26 ± 0.05 V from that of the stack with no layer, for an unknown cause. So the zero of these shifts is unsure by about that much, and those from the blank were mostly more negative than the measured ones.", "threshold_shift_of_all_cells_V": {"mean": -1.329, "standard_error": 0.092, "cells": 126, "mean_from_the_stack_with_no_layer": -1.071}, "r2SCAN": {"vacuum_step_hafnia_less_silica_eV": -0.519, "slab_gap_eV": 4.059, "highest_filled_state_shares": {"Si": 0.0, "O": 0.96, "Hf": 0.04, "Mg": 0.0, "Rb": 0.0}, "lowest_empty_state_shares": {"Si": 0.0, "O": 0.39, "Hf": 0.61, "Mg": 0.0, "Rb": 0.0}, "threshold_shift_V": -0.747, "largest_force_left_eV_per_angstrom": 0.062, "dopants": {"Mg": {"effective_coordination_number": 3.77, "oxygen_bond_angstrom": 1.961, "share_of_its_oxygens_on_Si": 0.75, "share_of_its_oxygens_on_Hf": 0.42}, "Rb": {"effective_coordination_number": 6.53, "oxygen_bond_angstrom": 3.018, "share_of_its_oxygens_on_Si": 0.64, "share_of_its_oxygens_on_Hf": 0.44}}, "Si_O_Si_bridges": 42, "oxygens_on_one_Si": 12, "O_O_bonds": 0}, "structure_from_the_learned_potentials": {"cell_angstrom": [10.5, 10.5, 29.0], "elements": "Si O Si O O O O O O Si O O Si O O O Si O O O Si O O O Si O O O O O Si O Si Si Si Si Si Si O O O O O Si Si O O O Si O O Si O Si Si O O Si O Si O O O O Si O O O O O Si O O O O Hf O O O O Hf O O Hf O Hf Hf O O O O O Hf O Hf O Hf O Hf Hf Hf O Hf O Hf O Hf O Hf O O Hf O O Hf O Hf O O O O O O Hf Hf Hf Hf O O O O Hf O O O O O O O O O Hf O O Mg O Mg O O Mg Rb Rb O O Rb Rb O Mg", "tags": "11010110011110111000000011111010111100011100100100101001100110111001000112222112122212121111211211121212221122211211221112111221122222221111221211111111111111", "positions_angstrom": [[9.58, 5.402, 13.02], [0.787, 2.324, 12.693], [9.562, 9.841, 6.729], [0.46, 9.356, 12.015], [8.583, 8.67, 6.121], [9.844, 4.638, 14.476], [5.283, 0.927, 11.003], [3.155, 3.699, 8.284], [9.185, 4.072, 6.025], [5.218, 5.351, 11.187], [3.63, 1.032, 9.035], [9.565, 0.726, 10.832], [8.058, 8.587, 9.749], [2.905, 9.26, 8.017], [3.689, 9.427, 10.608], [5.293, 3.136, 9.619], [2.874, 10.126, 9.384], [1.441, 1.63, 7.72], [7.373, 2.01, 6.204], [2.531, 6.176, 7.734], [7.741, 3.559, 6.656], [5.068, 5.57, 8.014], [2.299, 7.861, 5.794], [6.284, 1.317, 8.476], [6.807, 9.847, 13.543], [1.225, 3.103, 10.051], [9.675, 8.863, 9.639], [4.772, 4.423, 12.384], [8.014, 7.457, 10.887], [8.574, 0.166, 7.746], [7.25, 7.088, 12.267], [7.752, 3.458, 8.311], [4.336, 10.364, 11.837], [6.906, 3.482, 9.726], [5.069, 1.552, 9.53], [7.96, 0.793, 11.098], [7.122, 0.737, 7.219], [2.515, 6.272, 6.117], [0.587, 4.054, 7.74], [3.217, 0.548, 12.689], [7.966, 5.797, 12.974], [3.889, 5.618, 10.139], [2.121, 0.061, 5.816], [1.067, 1.28, 6.151], [0.266, 0.187, 15.837], [4.037, 5.784, 5.64], [10.129, 0.573, 5.817], [1.344, 10.373, 9.816], [3.575, 5.255, 8.569], [0.416, 9.106, 7.241], [5.348, 9.601, 12.844], [7.108, 8.424, 6.82], [9.922, 4.381, 11.761], [5.492, 5.781, 6.454], [1.964, 9.177, 6.691], [7.386, 9.978, 10.271], [6.669, 4.911, 10.448], [1.657, 3.068, 8.456], [7.347, 8.009, 8.38], [0.89, 3.562, 11.629], [7.478, 8.344, 13.326], [6.373, 9.893, 6.661], [5.71, 6.797, 11.848], [1.926, 4.616, 12.201], [10.495, 9.916, 10.594], [0.985, 2.749, 5.442], [1.237, 5.369, 5.569], [7.574, 2.323, 10.681], [6.233, 7.219, 6.188], [6.572, 4.59, 6.128], [0.334, 4.105, 6.139], [0.951, 10.119, 14.491], [6.654, 10.299, 15.072], [2.309, 8.138, 21.738], [0.546, 3.204, 23.553], [4.058, 7.024, 22.024], [5.804, 5.617, 21.538], [0.618, 1.438, 19.86], [4.041, 6.715, 19.956], [7.562, 0.397, 23.489], [5.888, 5.727, 19.295], [4.054, 3.208, 23.551], [0.553, 0.395, 23.495], [4.052, 1.773, 22.026], [10.109, 4.086, 17.314], [0.558, 7.021, 22.031], [0.325, 8.15, 17.928], [7.55, 3.207, 23.548], [9.643, 6.46, 17.664], [4.067, 6.243, 14.777], [2.534, 1.647, 17.906], [4.109, 4.295, 18.974], [9.301, 4.357, 23.126], [1.037, 9.961, 17.101], [6.043, 9.244, 19.555], [2.297, 0.361, 21.541], [9.573, 10.499, 19.488], [6.986, 7.388, 19.797], [9.626, 5.177, 19.163], [2.3, 4.356, 23.126], [2.511, 0.198, 19.452], [5.802, 2.888, 21.731], [7.521, 0.197, 17.053], [4.051, 5.648, 23.492], [0.548, 1.77, 22.024], [4.064, 8.456, 23.552], [4.425, 2.463, 18.072], [0.599, 6.684, 19.789], [5.803, 4.358, 23.12], [7.558, 8.457, 23.55], [5.809, 8.141, 21.729], [0.384, 5.582, 16.064], [2.092, 6.106, 17.528], [9.301, 5.617, 21.545], [2.427, 5.493, 19.473], [9.292, 1.382, 18.054], [9.311, 9.609, 23.122], [9.312, 8.139, 21.737], [7.512, 0.127, 19.566], [6.11, 1.581, 17.452], [9.12, 9.072, 18.139], [0.563, 8.454, 23.558], [5.386, 6.124, 17.439], [3.797, 5.378, 16.436], [0.545, 2.426, 17.975], [7.554, 1.773, 22.02], [5.811, 9.606, 23.121], [6.356, 9.206, 17.62], [0.861, 9.356, 19.56], [5.806, 0.364, 21.538], [7.549, 5.649, 23.498], [7.558, 7.024, 22.025], [4.055, 0.397, 23.494], [2.299, 2.885, 21.741], [9.307, 0.364, 21.534], [2.294, 5.612, 21.542], [0.58, 1.817, 15.93], [4.319, 3.485, 16.343], [1.945, 4.589, 15.269], [9.17, 10.432, 15.78], [0.552, 5.646, 23.503], [2.31, 9.606, 23.126], [4.069, 9.53, 19.26], [9.3, 2.891, 21.732], [0.222, 8.399, 13.884], [0.416, 7.563, 15.791], [1.353, 0.478, 12.824], [3.988, 1.63, 19.96], [0.921, 4.049, 19.38], [0.779, 3.142, 14.489], [7.428, 7.169, 16.022], [3.829, 9.277, 15.582], [7.608, 0.503, 12.669], [7.671, 4.758, 19.258], [1.119, 6.766, 10.519], [6.249, 2.908, 14.154], [10.415, 6.747, 13.02], [3.267, 5.042, 13.463]]}, "structure_after_r2SCAN": {"cell_angstrom": [10.5, 10.5, 29.0], "elements": "Si O Si O O O O O O Si O O Si O O O Si O O O Si O O O Si O O O O O Si O Si Si Si Si Si Si O O O O O Si Si O O O Si O O Si O Si Si O O Si O Si O O O O Si O O O O O Si O O O O Hf O O O O Hf O O Hf O Hf Hf O O O O O Hf O Hf O Hf O Hf Hf Hf O Hf O Hf O Hf O Hf O O Hf O O Hf O Hf O O O O O O Hf Hf Hf Hf O O O O Hf O O O O O O O O O Hf O O Mg O Mg O O Mg Rb Rb O O Rb Rb O Mg", "tags": "11010110011110111000000011111010111100011100100100101001100110111001000112222112122212121111211211121212221122211211221112111221122222221111221211111111111111", "positions_angstrom": [[9.506, 5.307, 12.88], [0.755, 2.236, 12.586], [9.562, 9.841, 6.729], [0.403, 9.335, 11.964], [8.583, 8.67, 6.121], [9.748, 4.508, 14.305], [5.269, 0.936, 10.98], [3.155, 3.699, 8.284], [9.185, 4.072, 6.025], [5.191, 5.322, 11.163], [3.62, 1.044, 9.015], [9.55, 0.736, 10.743], [8.055, 8.583, 9.732], [2.905, 9.26, 8.017], [3.685, 9.418, 10.565], [5.285, 3.144, 9.585], [2.867, 10.14, 9.365], [1.441, 1.63, 7.72], [7.373, 2.01, 6.204], [2.531, 6.176, 7.734], [7.741, 3.559, 6.656], [5.068, 5.57, 8.014], [2.299, 7.861, 5.794], [6.284, 1.317, 8.476], [6.816, 9.778, 13.424], [1.191, 3.006, 10.004], [9.663, 8.86, 9.597], [4.748, 4.339, 12.311], [7.994, 7.42, 10.827], [8.574, 0.166, 7.746], [7.221, 7.034, 12.19], [7.752, 3.458, 8.311], [4.343, 10.34, 11.787], [6.896, 3.486, 9.716], [5.057, 1.562, 9.51], [7.958, 0.788, 11.046], [7.122, 0.737, 7.219], [2.515, 6.272, 6.117], [0.587, 4.054, 7.74], [3.242, 0.499, 12.678], [7.9, 5.714, 12.865], [3.869, 5.626, 10.129], [2.121, 0.061, 5.816], [1.067, 1.28, 6.151], [0.211, -0.021, 15.692], [4.037, 5.784, 5.64], [10.129, 0.573, 5.817], [1.338, 10.376, 9.793], [3.575, 5.255, 8.569], [0.416, 9.106, 7.241], [5.384, 9.514, 12.694], [7.108, 8.424, 6.82], [9.847, 4.285, 11.627], [5.492, 5.781, 6.454], [1.964, 9.177, 6.691], [7.369, 9.969, 10.234], [6.65, 4.919, 10.415], [1.657, 3.068, 8.456], [7.347, 8.009, 8.38], [0.826, 3.49, 11.541], [7.5, 8.283, 13.243], [6.373, 9.893, 6.661], [5.668, 6.767, 11.825], [1.85, 4.583, 12.039], [10.479, 9.922, 10.545], [0.985, 2.749, 5.442], [1.237, 5.369, 5.569], [7.547, 2.32, 10.674], [6.233, 7.219, 6.188], [6.572, 4.59, 6.128], [0.334, 4.105, 6.139], [1.042, 9.922, 14.43], [6.587, 10.23, 14.93], [2.174, 7.88, 21.443], [0.411, 2.946, 23.258], [3.922, 6.766, 21.729], [5.668, 5.36, 21.244], [0.492, 1.201, 19.579], [3.916, 6.47, 19.664], [7.427, 0.139, 23.195], [5.787, 5.477, 19.026], [3.918, 2.95, 23.256], [0.417, 0.137, 23.2], [3.916, 1.515, 21.731], [10.05, 3.898, 17.045], [0.422, 6.763, 21.736], [0.201, 7.921, 17.761], [7.414, 2.949, 23.254], [9.518, 6.249, 17.416], [3.949, 6.121, 14.619], [2.407, 1.482, 17.618], [3.99, 4.063, 18.691], [9.165, 4.099, 22.831], [0.916, 9.855, 17.059], [5.883, 9.009, 19.269], [2.161, 0.103, 21.246], [9.447, 10.272, 19.223], [6.85, 7.148, 19.505], [9.506, 4.947, 18.9], [2.164, 4.098, 22.831], [2.35, -0.04, 19.129], [5.666, 2.631, 21.436], [7.439, -0.009, 16.853], [3.915, 5.39, 23.197], [0.412, 1.513, 21.729], [3.929, 8.198, 23.258], [4.306, 2.235, 17.789], [0.472, 6.442, 19.517], [5.668, 4.1, 22.825], [7.422, 8.199, 23.256], [5.673, 7.883, 21.434], [0.332, 5.439, 15.866], [1.992, 5.878, 17.293], [9.166, 5.359, 21.25], [2.318, 5.228, 19.212], [9.144, 1.174, 17.793], [9.176, 9.351, 22.827], [9.176, 7.881, 21.442], [7.38, -0.124, 19.28], [6.008, 1.362, 17.23], [8.99, 8.836, 17.895], [0.427, 8.196, 23.263], [5.329, 5.891, 17.176], [3.709, 5.169, 16.23], [0.421, 2.213, 17.737], [7.418, 1.515, 21.725], [5.675, 9.348, 22.826], [6.237, 8.984, 17.355], [0.695, 9.104, 19.402], [5.67, 0.106, 21.244], [7.414, 5.391, 23.203], [7.422, 6.766, 21.73], [3.919, 0.139, 23.199], [2.164, 2.627, 21.446], [9.171, 0.106, 21.239], [2.159, 5.355, 21.248], [0.438, 1.618, 15.72], [4.238, 3.279, 16.07], [1.863, 4.4, 15.05], [9.14, 10.132, 15.542], [0.416, 5.388, 23.208], [2.174, 9.348, 22.831], [3.902, 9.284, 18.91], [9.165, 2.633, 21.438], [0.134, 8.306, 13.783], [0.376, 7.431, 15.65], [1.383, 0.399, 12.81], [3.85, 1.368, 19.659], [0.785, 3.81, 19.149], [0.631, 2.989, 14.373], [7.355, 6.978, 15.821], [3.828, 9.055, 15.438], [7.634, 0.461, 12.613], [7.558, 4.504, 18.977], [1.108, 6.767, 10.46], [6.252, 2.802, 14.082], [10.338, 6.656, 12.894], [3.176, 4.874, 13.339]]}, "run_times": ["melt and quench of 2 cells with the learned potential PET-MAD, 64 runs (158 atoms): 4,064 to 5,571 s each on 4 vCPUs (AMD EPYC).", "r²SCAN relaxation, 126 runs (158 atoms): 115 to 1,168 s each on 16 vCPUs (AMD EPYC, Intel Xeon).", "HSE06 single point, 4 runs (158 atoms): 514 to 966 s each on 16 vCPUs (AMD EPYC, Intel Xeon)."]}